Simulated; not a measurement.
{"material": "Rh₂Sb on Ge(110)", "family": "metallic compounds on silicon and germanium", "design": {"semiconductor": "Ge", "face": "(110)", "contact": "Rh2Sb"}, "name": "Rh₂Sb on Ge(110)", "semiconductor": "Ge", "semiconductor_face": "(110)", "contact": "Rh2Sb", "contact_structure": "relaxed from COD 7222905", "contact_space_group": "Pnma", "spin": "none, so any magnetic order is left out", "terminating_element": null, "segregated_element": null, "method": "Periodic cells of alternating semiconductor and contact, each with two interfaces and its own orientation of the contact, which takes the strain. The learned potential PET-MAD chose each cell's endings and arrangement. Our DFT code then relaxed all but the semiconductor's middle in r²SCAN (PAW, 480 eV). A barrier joins r²SCAN's Fermi level to the bulk's HSE06 band edges through the electrostatic potential in that middle, with spin–orbit coupling in the valence edge. It and the interface energy are means of the cell's two interfaces. The interface energy is against the bulk semiconductor and the strained contact, whose strain energy is the learned potential's, at the chemical potentials given, which are in the middle of any range that is left free, and against the pure element for any added atoms. That with no reservoir has each cell at the potentials that favour it least, of those that the two crystals allow. A relaxation has settled once its forces are under 0.12 eV/Å and the next step promises under 0.03 eV, or once they are under 0.35 eV/Å and two steps have gained under 0.03 eV.", "check_against_measurements": {"summary": "This method failed its comparison with measurements on such contacts. Against published barriers of 12 compound contacts on Si and Ge, half of them sputtered nitrides and most with one reading, it was 0.30 eV off (root mean square). The difference between two contacts was 0.36 eV off, which is worse than the 0.26 eV of predicting none, and had the right sign in only 7 of 18 pairs that differ by 0.2 eV or more. Three of the nitrides, including the worst miss, had an amorphous layer at the interface, which the calculation lacks, but it fails without them too. SiGe and interface energies are unchecked. So these values are this method's, and aren't known to be a real contact's.", "properties": {}}, "known_limit": "In the comparison with measurements, six of the seven contacts on Ge whose electron barriers were calculated under 0.35 eV measure 0.49 to 0.60 eV. So a low calculated electron barrier on Ge, or a high one for holes, is probably not a real contact's.", "notes": ["every interface is clean and at 0 K; the search lets the outer 3 to 4 Å of each crystal mix, which for a reactive metal can take up most or all of the contact, as that may be only 11 Å thick", "the search is short and can miss the lowest arrangement, and the barriers have no image lowering or band bending", "the k-mesh is shifted to leave out the zone's centre, so states at a band's very edge aren't sampled; a negative barrier means that the Fermi level lies in the band, and its size is rough", "VASP supplied the band edges' small steps from the k-mesh to the true extrema, and the spin–orbit shift"], "caution": "Some of these results are doubtful; see the notes after them.", "electron_barrier_eV": 0.71, "hole_barrier_eV": -0.06, "hse06_band_gap_eV": 0.65, "interface_energy_J_per_m2": -0.01, "interface_energy_with_no_reservoir_J_per_m2": 0.24, "values_are": "means over the cells", "cells_without_a_result": 0, "barrier_standard_error_eV": 0.08, "barrier_standard_error_is": "from the 0.14 eV by which such a contact's cells usually scatter", "chemical_potentials_against_the_elements_eV": {"Ge": 0.0, "Rh": -0.28, "Sb": -0.55}, "cells": [{"contact_face": "(001)", "contact_strains_percent": [-2.2, -3.8], "area_angstrom2": 68.3, "formula": "Ge89Rh57Sb24", "electron_barrier_eV": 0.67, "hole_barrier_eV": -0.01, "interface_energy_J_per_m2": -0.23, "rough_electron_barriers_at_the_semiconductors_upper_and_lower_faces_from_the_field_in_its_middle_eV": [0.52, 0.81], "k_mesh": [4, 4, 1], "largest_force_eV_per_angstrom": 0.082, "relaxation_settled": true, "thickest_mixed_layer_angstrom": 3.1, "contact_atoms": 81, "contact_atoms_over_3.6_angstrom_from_the_semiconductors": 48, "structure_from_the_learned_potential": {"lattice_angstrom": [[4.013, 5.676, 0.0], [-8.027, 5.676, 0.0], [-0.02, 2.157, 47.835]], "species": ["Rh", "Rh", "Rh", "Rh", "Rh", "Sb", "Sb", "Sb", "Rh", "Rh", "Rh", "Ge", "Ge", "Ge", "Ge", "Rh", "Ge", "Rh", "Rh", "Ge", "Ge", "Rh", "Ge", "Rh", "Rh", "Ge", "Ge", "Ge", "Ge", "Ge", "Ge", "Ge", "Ge", "Ge", "Ge", "Ge", "Ge", "Ge", "Ge", "Ge", "Ge", "Ge", "Ge", "Ge", "Ge", "Ge", "Ge", "Ge", "Ge", "Ge", "Ge", "Ge", "Ge", "Ge", "Ge", "Ge", "Ge", "Ge", "Ge", "Ge", "Ge", "Ge", "Ge", "Ge", "Ge", "Ge", "Ge", "Ge", "Ge", "Ge", "Ge", "Ge", "Ge", "Ge", "Ge", "Ge", "Ge", "Ge", "Ge", "Ge", "Ge", "Ge", "Ge", "Ge", "Ge", "Ge", "Ge", "Ge", "Ge", "Ge", "Ge", "Ge", "Ge", "Ge", "Ge", "Ge", "Ge", "Ge", "Ge", "Ge", "Ge", "Ge", "Rh", "Rh", "Ge", "Rh", "Rh", "Rh", "Rh", "Rh", "Ge", "Ge", "Ge", "Sb", "Sb", "Rh", "Sb", "Rh", "Rh", "Rh", "Rh", "Rh", "Sb", "Sb", "Sb", "Rh", "Rh", "Rh", "Rh", "Rh", "Rh", "Sb", "Sb", "Sb", "Rh", "Rh", "Rh", "Rh", "Rh", "Rh", "Sb", "Sb", "Sb", "Rh", "Rh", "Rh", "Rh", "Rh", "Rh", "Sb", "Sb", "Sb", "Rh", "Rh", "Rh", "Rh", "Rh", "Rh", "Sb", "Sb", "Sb", "Rh", "Rh", "Rh", "Rh", "Rh", "Rh", "Sb", "Sb", "Sb"], "cartesian_positions_angstrom": [[-2.775, 2.563, -18.713], [-4.089, 6.269, -18.565], [2.417, 4.489, -18.574], [-0.567, 1.23, -17.545], [-1.505, 5.269, -17.379], [-5.01, 8.129, -17.098], [-3.904, 4.15, -17.058], [0.99, 6.202, -17.081], [0.616, 3.559, -16.446], [-3.636, 10.221, -16.282], [-5.006, 5.999, -15.546], [0.741, 1.241, -15.484], [-2.382, 6.62, -15.497], [-1.319, 3.912, -15.05], [2.269, 4.614, -14.919], [-1.785, 1.399, -14.858], [-2.122, 9.108, -14.828], [-3.726, 3.694, -14.361], [-4.518, 8.595, -13.772], [0.203, 7.013, -13.476], [-3.939, 6.245, -13.364], [-1.598, 5.472, -13.267], [-0.091, 1.11, -12.986], [-1.831, 8.37, -12.467], [-1.982, 2.677, -12.377], [1.741, 2.669, -12.173], [-3.554, 10.091, -12.153], [-3.957, 4.035, -11.791], [-0.159, 4.192, -11.752], [-2.0, 7.235, -10.274], [-1.985, 1.483, -10.253], [-6.063, 7.064, -10.036], [-4.054, 11.269, -9.996], [-3.979, 5.741, -10.0], [-0.017, 5.772, -9.911], [-1.994, 8.478, -8.092], [-1.998, 2.796, -8.094], [-6.029, 8.502, -8.032], [-3.999, 4.254, -8.029], [-0.01, 4.255, -8.002], [-4.003, 9.89, -7.995], [-2.007, 7.095, -6.02], [-6.02, 7.095, -6.02], [2.007, 7.095, -6.02], [-4.013, 5.676, -6.02], [-8.027, 5.676, -6.02], [0.0, 5.676, -6.02], [-4.013, 4.257, -4.013], [-4.013, 9.932, -4.013], [0.0, 4.257, -4.013], [-2.007, 8.514, -4.013], [-6.02, 8.514, -4.013], [-2.007, 2.838, -4.013], [-2.007, 7.095, -2.007], [-6.02, 7.095, -2.007], [2.007, 7.095, -2.007], [-4.013, 5.676, -2.007], [-8.027, 5.676, -2.007], [0.0, 5.676, -2.007], [-4.013, 4.257, 0.0], [-4.013, 9.932, 0.0], [0.0, 4.257, 0.0], [-2.007, 8.514, 0.0], [-6.02, 8.514, 0.0], [-2.007, 2.838, 0.0], [-2.007, 7.095, 2.007], [-6.02, 7.095, 2.007], [2.007, 7.095, 2.007], [-4.013, 5.676, 2.007], [-8.027, 5.676, 2.007], [0.0, 5.676, 2.007], [-4.013, 4.257, 4.013], [-4.013, 9.932, 4.013], [0.0, 4.257, 4.013], [-2.007, 8.514, 4.013], [-6.02, 8.514, 4.013], [-2.007, 2.838, 4.013], [-2.007, 7.095, 6.02], [-6.02, 7.095, 6.02], [2.007, 7.095, 6.02], [-4.013, 5.676, 6.02], [-8.027, 5.676, 6.02], [0.0, 5.676, 6.02], [-0.018, 4.222, 7.972], [2.015, 2.885, 7.973], [-3.993, 4.238, 8.045], [-2.003, 8.527, 8.052], [-2.011, 2.776, 8.077], [-4.009, 9.988, 8.09], [-6.038, 7.147, 9.943], [-1.966, 6.991, 9.982], [0.026, 5.556, 10.001], [-4.062, 5.721, 10.003], [0.0, 0.043, 10.145], [1.934, 7.09, 10.166], [-0.02, 3.757, 11.747], [-5.576, 8.28, 12.069], [-2.527, 2.975, 12.109], [-3.761, 9.978, 12.162], [-1.793, 7.736, 12.3], [-4.023, 5.132, 12.415], [-0.471, 5.402, 13.597], [-1.778, 9.647, 13.634], [-5.569, 6.672, 13.878], [0.167, 1.678, 13.929], [0.1, 7.672, 13.961], [1.364, 3.804, 14.035], [-2.654, 6.437, 14.195], [-1.486, 3.331, 14.466], [-4.189, 10.758, 14.444], [-4.419, 8.376, 15.074], [1.805, 6.296, 15.072], [-3.752, 4.332, 15.136], [-1.487, 7.25, 16.465], [-6.74, 5.456, 16.515], [-4.271, 6.324, 16.613], [-0.134, 3.563, 16.617], [-2.997, 2.407, 16.711], [2.321, 4.403, 16.696], [-1.425, 9.41, 17.918], [1.225, 1.878, 18.005], [-0.138, 5.683, 18.037], [2.267, 6.47, 18.396], [-3.091, 4.594, 18.381], [-4.439, 8.385, 18.369], [-3.699, 10.749, 19.015], [-1.058, 3.19, 19.093], [-2.394, 6.991, 19.042], [1.626, 4.142, 19.865], [0.285, 7.929, 19.859], [-5.055, 6.025, 19.839], [0.941, 1.76, 20.66], [-0.404, 5.551, 20.68], [-1.753, 9.334, 20.616], [2.544, 6.59, 20.992], [-2.814, 4.704, 20.986], [-4.152, 8.479, 20.98], [-7.1, 5.302, 22.124], [-0.416, 3.409, 22.139], [-1.754, 7.219, 22.128], [2.529, 4.454, 22.46], [-2.834, 2.563, 22.449], [-4.161, 6.353, 22.452], [-6.195, 7.755, 23.236], [0.493, 5.863, 23.242], [-4.856, 3.984, 23.23], [-0.85, 1.13, 23.999], [-2.173, 4.915, 23.983], [-3.516, 8.725, 24.002], [-6.84, 5.433, 24.774], [-0.146, 3.487, 24.788], [-1.493, 7.291, 24.769], [2.254, 4.355, 25.104], [-3.089, 2.45, 25.095], [-4.429, 6.284, 25.098], [1.171, 1.848, 26.319], [-0.162, 5.615, 26.256], [-1.487, 9.442, 26.207], [2.251, 6.471, 26.597], [-3.07, 4.609, 26.519], [-4.447, 8.397, 26.607], [-3.739, 10.775, 27.415], [-1.072, 3.165, 27.41], [-2.392, 6.996, 27.358], [1.638, 4.06, 28.202], [0.242, 7.957, 28.032], [-5.062, 6.029, 28.197], [0.92, 1.665, 29.016], [-0.367, 5.562, 28.87], [-1.813, 9.389, 28.802]]}, "structure_relaxed_in_r2scan": {"lattice_angstrom": [[4.013, 5.676, 0.0], [-8.027, 5.676, 0.0], [-0.005, 2.134, 47.826]], "species": ["Rh", "Rh", "Rh", "Rh", "Rh", "Sb", "Sb", "Sb", "Rh", "Rh", "Rh", "Ge", "Ge", "Ge", "Ge", "Rh", "Ge", "Rh", "Rh", "Ge", "Ge", "Rh", "Ge", "Rh", "Rh", "Ge", "Ge", "Ge", "Ge", "Ge", "Ge", "Ge", "Ge", "Ge", "Ge", "Ge", "Ge", "Ge", "Ge", "Ge", "Ge", "Ge", "Ge", "Ge", "Ge", "Ge", "Ge", "Ge", "Ge", "Ge", "Ge", "Ge", "Ge", "Ge", "Ge", "Ge", "Ge", "Ge", "Ge", "Ge", "Ge", "Ge", "Ge", "Ge", "Ge", "Ge", "Ge", "Ge", "Ge", "Ge", "Ge", "Ge", "Ge", "Ge", "Ge", "Ge", "Ge", "Ge", "Ge", "Ge", "Ge", "Ge", "Ge", "Ge", "Ge", "Ge", "Ge", "Ge", "Ge", "Ge", "Ge", "Ge", "Ge", "Ge", "Ge", "Ge", "Ge", "Ge", "Ge", "Ge", "Ge", "Ge", "Rh", "Rh", "Ge", "Rh", "Rh", "Rh", "Rh", "Rh", "Ge", "Ge", "Ge", "Sb", "Sb", "Rh", "Sb", "Rh", "Rh", "Rh", "Rh", "Rh", "Sb", "Sb", "Sb", "Rh", "Rh", "Rh", "Rh", "Rh", "Rh", "Sb", "Sb", "Sb", "Rh", "Rh", "Rh", "Rh", "Rh", "Rh", "Sb", "Sb", "Sb", "Rh", "Rh", "Rh", "Rh", "Rh", "Rh", "Sb", "Sb", "Sb", "Rh", "Rh", "Rh", "Rh", "Rh", "Rh", "Sb", "Sb", "Sb", "Rh", "Rh", "Rh", "Rh", "Rh", "Rh", "Sb", "Sb", "Sb"], "cartesian_positions_angstrom": [[-2.712, 2.644, -18.692], [-4.08, 6.272, -18.535], [2.438, 4.491, -18.575], [-0.566, 1.24, -17.556], [-1.534, 5.253, -17.356], [-4.987, 8.157, -17.069], [-3.959, 4.138, -17.031], [0.983, 6.233, -17.118], [0.616, 3.578, -16.45], [-3.606, 10.268, -16.256], [-4.963, 6.041, -15.518], [0.772, 1.278, -15.515], [-2.391, 6.588, -15.473], [-1.321, 3.95, -15.058], [2.26, 4.625, -14.924], [-1.77, 1.395, -14.876], [-2.115, 9.056, -14.849], [-3.717, 3.696, -14.332], [-4.545, 8.63, -13.754], [0.198, 7.017, -13.497], [-3.923, 6.288, -13.318], [-1.584, 5.458, -13.237], [-0.092, 1.065, -13.012], [-1.835, 8.352, -12.444], [-1.934, 2.673, -12.422], [1.745, 2.672, -12.138], [-3.56, 10.067, -12.094], [-3.951, 3.971, -11.761], [-0.135, 4.186, -11.743], [-2.0, 7.26, -10.238], [-1.968, 1.48, -10.259], [-6.065, 7.043, -10.016], [-4.058, 11.256, -9.955], [-3.96, 5.733, -10.005], [-0.016, 5.797, -9.908], [-1.998, 8.488, -8.069], [-1.999, 2.799, -8.092], [-6.036, 8.504, -8.022], [-4.004, 4.247, -8.017], [-0.013, 4.248, -7.998], [-4.008, 9.877, -7.966], [-2.007, 7.095, -6.02], [-6.02, 7.095, -6.02], [2.007, 7.095, -6.02], [-4.013, 5.676, -6.02], [-8.027, 5.676, -6.02], [0.0, 5.676, -6.02], [-4.013, 4.257, -4.013], [-4.013, 9.932, -4.013], [0.0, 4.257, -4.013], [-2.007, 8.514, -4.013], [-6.02, 8.514, -4.013], [-2.007, 2.838, -4.013], [-2.007, 7.095, -2.007], [-6.02, 7.095, -2.007], [2.007, 7.095, -2.007], [-4.013, 5.676, -2.007], [-8.027, 5.676, -2.007], [0.0, 5.676, -2.007], [-4.013, 4.257, 0.0], [-4.013, 9.932, 0.0], [0.0, 4.257, 0.0], [-2.007, 8.514, 0.0], [-6.02, 8.514, 0.0], [-2.007, 2.838, 0.0], [-2.007, 7.095, 2.007], [-6.02, 7.095, 2.007], [2.007, 7.095, 2.007], [-4.013, 5.676, 2.007], [-8.027, 5.676, 2.007], [0.0, 5.676, 2.007], [-4.013, 4.257, 4.013], [-4.013, 9.932, 4.013], [0.0, 4.257, 4.013], [-2.007, 8.514, 4.013], [-6.02, 8.514, 4.013], [-2.007, 2.838, 4.013], [-2.007, 7.095, 6.02], [-6.02, 7.095, 6.02], [2.007, 7.095, 6.02], [-4.013, 5.676, 6.02], [-8.027, 5.676, 6.02], [0.0, 5.676, 6.02], [-0.022, 4.22, 7.98], [2.018, 2.897, 7.965], [-3.991, 4.239, 8.036], [-2.004, 8.538, 8.041], [-2.019, 2.779, 8.066], [-4.005, 9.992, 8.073], [-6.032, 7.17, 9.924], [-1.973, 7.01, 9.985], [0.023, 5.582, 9.992], [-4.062, 5.726, 9.987], [0.012, 0.064, 10.109], [1.942, 7.098, 10.149], [-0.0, 3.728, 11.732], [-5.513, 8.322, 12.044], [-2.515, 2.959, 12.096], [-3.733, 10.045, 12.141], [-1.794, 7.763, 12.318], [-3.986, 5.094, 12.383], [-0.48, 5.396, 13.558], [-1.78, 9.676, 13.65], [-5.536, 6.674, 13.817], [0.194, 1.657, 13.845], [0.09, 7.665, 13.968], [1.365, 3.772, 14.032], [-2.65, 6.449, 14.198], [-1.454, 3.294, 14.46], [-4.215, 10.765, 14.425], [-4.444, 8.363, 15.068], [1.777, 6.27, 15.046], [-3.732, 4.324, 15.127], [-1.487, 7.237, 16.465], [-6.747, 5.45, 16.48], [-4.303, 6.319, 16.575], [-0.138, 3.546, 16.613], [-3.012, 2.409, 16.696], [2.324, 4.367, 16.661], [-1.41, 9.418, 17.894], [1.275, 1.886, 17.985], [-0.087, 5.684, 18.012], [2.286, 6.475, 18.396], [-3.085, 4.586, 18.37], [-4.4, 8.376, 18.367], [-3.676, 10.758, 18.954], [-1.022, 3.192, 19.079], [-2.354, 6.973, 19.012], [1.648, 4.144, 19.884], [0.305, 7.927, 19.86], [-5.046, 6.021, 19.84], [0.933, 1.747, 20.65], [-0.412, 5.539, 20.668], [-1.757, 9.32, 20.609], [2.548, 6.594, 20.996], [-2.813, 4.7, 20.977], [-4.147, 8.471, 20.972], [-7.128, 5.28, 22.11], [-0.438, 3.396, 22.135], [-1.782, 7.2, 22.116], [2.518, 4.447, 22.458], [-2.838, 2.56, 22.453], [-4.167, 6.344, 22.452], [-6.217, 7.738, 23.211], [0.463, 5.853, 23.216], [-4.882, 3.971, 23.204], [-0.88, 1.116, 24.039], [-2.196, 4.891, 24.014], [-3.548, 8.711, 24.02], [-6.84, 5.424, 24.749], [-0.146, 3.482, 24.783], [-1.511, 7.28, 24.749], [2.229, 4.334, 25.103], [-3.134, 2.431, 25.098], [-4.445, 6.264, 25.105], [1.167, 1.825, 26.314], [-0.158, 5.626, 26.251], [-1.506, 9.431, 26.202], [2.245, 6.468, 26.596], [-3.097, 4.588, 26.531], [-4.474, 8.376, 26.619], [-3.736, 10.753, 27.396], [-1.046, 3.179, 27.39], [-2.384, 6.997, 27.329], [1.663, 4.034, 28.257], [0.267, 7.993, 28.088], [-5.052, 6.004, 28.272], [0.914, 1.644, 28.999], [-0.32, 5.569, 28.854], [-1.828, 9.367, 28.799]]}}, {"contact_face": "(010)", "contact_strains_percent": [0.7, -2.2], "area_angstrom2": 45.6, "formula": "Ge53Rh30Sb12", "electron_barrier_eV": 0.72, "hole_barrier_eV": -0.07, "interface_energy_J_per_m2": 0.17, "k_mesh": [6, 4, 1], "largest_force_eV_per_angstrom": 0.086, "relaxation_settled": true, "thickest_mixed_layer_angstrom": 3.1, "contact_atoms": 42, "contact_atoms_over_3.6_angstrom_from_the_semiconductors": 21, "structure_from_the_learned_potential": {"lattice_angstrom": [[0.0, 5.676, 0.0], [-8.027, 0.0, 0.0], [-3.113, 1.468, 40.678]], "species": ["Rh", "Rh", "Sb", "Sb", "Rh", "Rh", "Ge", "Rh", "Rh", "Sb", "Rh", "Ge", "Rh", "Ge", "Ge", "Rh", "Ge", "Ge", "Ge", "Ge", "Ge", "Ge", "Ge", "Ge", "Ge", "Ge", "Ge", "Ge", "Ge", "Ge", "Ge", "Ge", "Ge", "Ge", "Ge", "Ge", "Ge", "Ge", "Ge", "Ge", "Ge", "Ge", "Ge", "Ge", "Ge", "Ge", "Ge", "Ge", "Ge", "Ge", "Ge", "Ge", "Ge", "Ge", "Ge", "Ge", "Ge", "Ge", "Ge", "Ge", "Rh", "Rh", "Ge", "Ge", "Ge", "Rh", "Ge", "Rh", "Rh", "Sb", "Ge", "Rh", "Rh", "Rh", "Sb", "Sb", "Rh", "Rh", "Sb", "Rh", "Rh", "Sb", "Rh", "Sb", "Rh", "Rh", "Sb", "Rh", "Rh", "Rh", "Sb", "Rh", "Rh", "Sb", "Rh"], "cartesian_positions_angstrom": [[-5.331, 4.657, -16.174], [-0.216, 1.818, -16.115], [-5.555, 1.527, -16.029], [-7.994, 4.38, -16.027], [-2.43, 5.416, -15.943], [-3.141, 2.611, -15.919], [-4.098, 4.08, -14.182], [-6.444, 3.022, -14.089], [-7.132, 0.232, -14.034], [-1.577, 1.225, -13.912], [-1.266, 3.806, -13.626], [-5.234, 1.26, -12.788], [-3.27, 5.525, -12.447], [-7.376, 4.4, -12.136], [-2.592, 3.118, -11.712], [-5.052, 3.44, -11.679], [-2.094, 1.248, -10.142], [-4.284, 5.466, -10.136], [-7.896, 0.129, -10.123], [-5.917, 1.691, -10.078], [-1.999, 2.78, -8.104], [0.004, 4.314, -8.099], [-3.989, 4.239, -8.014], [-6.018, 2.888, -7.965], [-6.02, 1.419, -6.02], [-2.007, 1.419, -6.02], [-4.013, 0.0, -6.02], [0.0, 0.0, -6.02], [-4.013, 4.257, -4.013], [0.0, 4.257, -4.013], [-2.007, 2.838, -4.013], [-6.02, 2.838, -4.013], [-2.007, 1.419, -2.007], [-6.02, 1.419, -2.007], [0.0, 0.0, -2.007], [-4.013, 0.0, -2.007], [0.0, 4.257, 0.0], [-4.013, 4.257, 0.0], [-6.02, 2.838, 0.0], [-2.007, 2.838, 0.0], [-6.02, 1.419, 2.007], [-2.007, 1.419, 2.007], [-4.013, 0.0, 2.007], [0.0, 0.0, 2.007], [-4.013, 4.257, 4.013], [0.0, 4.257, 4.013], [-2.007, 2.838, 4.013], [-6.02, 2.838, 4.013], [-2.007, 1.419, 6.02], [-6.02, 1.419, 6.02], [0.0, 0.0, 6.02], [-4.013, 0.0, 6.02], [-4.009, 4.206, 7.918], [-0.007, 4.22, 8.046], [-2.025, 2.79, 8.048], [-6.011, 2.785, 8.096], [-3.908, 5.441, 10.01], [-0.054, 5.241, 10.306], [-2.354, 1.764, 10.304], [-5.639, 1.592, 10.327], [-0.026, 1.774, 11.247], [-3.982, 3.504, 11.626], [-6.445, 3.855, 11.673], [-1.468, 3.82, 11.809], [-4.012, 0.078, 12.72], [-5.838, 1.542, 12.894], [-0.731, 1.022, 13.432], [-7.861, 3.346, 13.651], [-2.232, 4.852, 13.971], [-4.472, 3.102, 14.307], [-6.602, 5.457, 14.341], [-0.374, 0.341, 15.995], [-5.46, 1.214, 16.077], [-6.188, 3.945, 16.142], [-0.64, 2.958, 16.11], [-3.054, 0.23, 16.215], [-3.168, 3.215, 16.426], [-1.462, 4.381, 18.307], [-7.041, 5.398, 18.244], [-2.154, 1.482, 18.36], [-7.354, 2.278, 18.268], [-4.757, 2.536, 18.345], [-4.443, 5.155, 18.321], [-0.693, 2.964, 20.404], [-6.232, 3.976, 20.382], [-0.383, 0.373, 20.412], [-3.003, 0.111, 20.421], [-3.307, 3.203, 20.41], [-5.524, 1.137, 20.43], [-1.514, 4.344, 22.504], [-7.009, 5.361, 22.508], [-2.217, 1.53, 22.513], [-7.3, 2.314, 22.512], [-4.718, 2.53, 22.525], [-4.425, 5.131, 22.508]]}, "structure_relaxed_in_r2scan": {"lattice_angstrom": [[0.0, 5.676, 0.0], [-8.027, 0.0, 0.0], [-3.11, 1.426, 40.656]], "species": ["Rh", "Rh", "Sb", "Sb", "Rh", "Rh", "Ge", "Rh", "Rh", "Sb", "Rh", "Ge", "Rh", "Ge", "Ge", "Rh", "Ge", "Ge", "Ge", "Ge", "Ge", "Ge", "Ge", "Ge", "Ge", "Ge", "Ge", "Ge", "Ge", "Ge", "Ge", "Ge", "Ge", "Ge", "Ge", "Ge", "Ge", "Ge", "Ge", "Ge", "Ge", "Ge", "Ge", "Ge", "Ge", "Ge", "Ge", "Ge", "Ge", "Ge", "Ge", "Ge", "Ge", "Ge", "Ge", "Ge", "Ge", "Ge", "Ge", "Ge", "Rh", "Rh", "Ge", "Ge", "Ge", "Rh", "Ge", "Rh", "Rh", "Sb", "Ge", "Rh", "Rh", "Rh", "Sb", "Sb", "Rh", "Rh", "Sb", "Rh", "Rh", "Sb", "Rh", "Sb", "Rh", "Rh", "Sb", "Rh", "Rh", "Rh", "Sb", "Rh", "Rh", "Sb", "Rh"], "cartesian_positions_angstrom": [[-5.328, 4.676, -16.155], [-0.2, 1.852, -16.081], [-5.559, 1.54, -16.039], [-7.954, 4.395, -16.054], [-2.362, 5.441, -15.967], [-3.171, 2.634, -15.951], [-4.084, 4.13, -14.168], [-6.41, 3.033, -14.077], [-7.13, 0.235, -14.053], [-1.576, 1.207, -13.912], [-1.35, 3.786, -13.701], [-5.265, 1.248, -12.74], [-3.269, 5.542, -12.405], [-7.43, 4.392, -12.18], [-2.586, 3.123, -11.708], [-5.025, 3.451, -11.66], [-2.091, 1.25, -10.121], [-4.266, 5.473, -10.117], [-7.888, 0.111, -10.115], [-5.895, 1.668, -10.072], [-1.992, 2.766, -8.088], [-0.006, 4.31, -8.092], [-3.982, 4.225, -8.009], [-6.034, 2.889, -7.969], [-6.02, 1.419, -6.02], [-2.007, 1.419, -6.02], [-4.013, 0.0, -6.02], [0.0, 0.0, -6.02], [-4.013, 4.257, -4.013], [0.0, 4.257, -4.013], [-2.007, 2.838, -4.013], [-6.02, 2.838, -4.013], [-2.007, 1.419, -2.007], [-6.02, 1.419, -2.007], [0.0, 0.0, -2.007], [-4.013, 0.0, -2.007], [0.0, 4.257, 0.0], [-4.013, 4.257, 0.0], [-6.02, 2.838, 0.0], [-2.007, 2.838, 0.0], [-6.02, 1.419, 2.007], [-2.007, 1.419, 2.007], [-4.013, 0.0, 2.007], [0.0, 0.0, 2.007], [-4.013, 4.257, 4.013], [0.0, 4.257, 4.013], [-2.007, 2.838, 4.013], [-6.02, 2.838, 4.013], [-2.007, 1.419, 6.02], [-6.02, 1.419, 6.02], [0.0, 0.0, 6.02], [-4.013, 0.0, 6.02], [-3.986, 4.211, 7.937], [-0.014, 4.222, 8.015], [-2.013, 2.783, 8.045], [-6.015, 2.81, 8.08], [-3.935, 5.48, 10.019], [-0.073, 5.234, 10.263], [-2.344, 1.804, 10.322], [-5.671, 1.6, 10.322], [-0.02, 1.734, 11.254], [-3.978, 3.537, 11.652], [-6.412, 3.872, 11.635], [-1.464, 3.808, 11.826], [-3.966, 0.064, 12.788], [-5.796, 1.519, 12.871], [-0.707, 1.025, 13.438], [-7.803, 3.35, 13.599], [-2.167, 4.844, 14.036], [-4.473, 3.089, 14.312], [-6.584, 5.458, 14.343], [-0.364, 0.373, 15.998], [-5.452, 1.209, 16.092], [-6.196, 3.929, 16.137], [-0.65, 2.989, 16.052], [-3.042, 0.248, 16.237], [-3.17, 3.229, 16.431], [-1.444, 4.428, 18.268], [-7.035, 5.417, 18.231], [-2.219, 1.529, 18.388], [-7.377, 2.282, 18.238], [-4.783, 2.558, 18.356], [-4.452, 5.154, 18.319], [-0.723, 2.973, 20.374], [-6.298, 3.963, 20.361], [-0.405, 0.405, 20.389], [-3.02, 0.136, 20.425], [-3.316, 3.269, 20.409], [-5.497, 1.13, 20.433], [-1.48, 4.38, 22.489], [-7.01, 5.38, 22.478], [-2.252, 1.574, 22.492], [-7.311, 2.305, 22.485], [-4.732, 2.546, 22.523], [-4.437, 5.105, 22.516]]}}, {"contact_face": "(001)", "contact_strains_percent": [-2.2, -3.8], "area_angstrom2": 45.6, "formula": "Ge50Rh27Sb12", "electron_barrier_eV": 0.74, "hole_barrier_eV": -0.09, "interface_energy_J_per_m2": 0.04, "rough_electron_barriers_at_the_semiconductors_upper_and_lower_faces_from_the_field_in_its_middle_eV": [0.83, 0.65], "k_mesh": [4, 4, 1], "largest_force_eV_per_angstrom": 0.115, "relaxation_settled": true, "thickest_mixed_layer_angstrom": 2.7, "contact_atoms": 39, "contact_atoms_over_3.6_angstrom_from_the_semiconductors": 24, "structure_from_the_learned_potential": {"lattice_angstrom": [[4.013, 5.676, 0.0], [-4.013, 5.676, 0.0], [-0.339, 0.517, 38.479]], "species": ["Rh", "Rh", "Rh", "Rh", "Sb", "Sb", "Ge", "Ge", "Rh", "Rh", "Ge", "Rh", "Ge", "Rh", "Rh", "Ge", "Ge", "Ge", "Ge", "Ge", "Ge", "Ge", "Ge", "Ge", "Ge", "Ge", "Ge", "Ge", "Ge", "Ge", "Ge", "Ge", "Ge", "Ge", "Ge", "Ge", "Ge", "Ge", "Ge", "Ge", "Ge", "Ge", "Ge", "Ge", "Ge", "Ge", "Ge", "Ge", "Ge", "Ge", "Ge", "Ge", "Ge", "Ge", "Ge", "Ge", "Ge", "Ge", "Ge", "Ge", "Ge", "Rh", "Rh", "Sb", "Sb", "Rh", "Rh", "Rh", "Rh", "Sb", "Sb", "Rh", "Rh", "Rh", "Rh", "Sb", "Sb", "Rh", "Rh", "Rh", "Rh", "Sb", "Sb", "Rh", "Rh", "Rh", "Rh", "Sb", "Sb"], "cartesian_positions_angstrom": [[0.349, 3.66, -16.386], [0.308, 9.383, -16.395], [2.309, 5.514, -15.283], [-1.704, 5.856, -15.239], [2.347, 2.86, -14.922], [2.33, 8.844, -14.904], [1.86, 6.47, -13.157], [-2.654, 5.547, -13.074], [2.48, 4.131, -12.591], [-0.282, 5.467, -12.299], [-0.13, 7.914, -12.165], [2.06, 8.881, -12.153], [0.487, 3.151, -11.799], [3.747, 6.551, -11.586], [-1.803, 7.449, -10.482], [-2.539, 5.097, -10.453], [2.722, 4.788, -10.2], [2.073, 7.506, -10.04], [0.13, 5.945, -9.901], [-2.023, 8.313, -8.193], [0.106, 4.291, -8.023], [-0.068, 9.872, -8.011], [2.065, 8.645, -7.916], [-2.007, 7.095, -6.02], [2.007, 7.095, -6.02], [-4.013, 5.676, -6.02], [0.0, 5.676, -6.02], [0.0, 9.932, -4.013], [0.0, 4.257, -4.013], [-2.007, 8.514, -4.013], [-2.007, 2.838, -4.013], [-2.007, 7.095, -2.007], [2.007, 7.095, -2.007], [-4.013, 5.676, -2.007], [0.0, 5.676, -2.007], [0.0, 9.932, 0.0], [0.0, 4.257, 0.0], [-2.007, 8.514, 0.0], [-2.007, 2.838, 0.0], [-2.007, 7.095, 2.007], [2.007, 7.095, 2.007], [-4.013, 5.676, 2.007], [0.0, 5.676, 2.007], [0.0, 9.932, 4.013], [0.0, 4.257, 4.013], [-2.007, 8.514, 4.013], [-2.007, 2.838, 4.013], [-2.007, 7.095, 6.02], [2.007, 7.095, 6.02], [-4.013, 5.676, 6.02], [0.0, 5.676, 6.02], [0.001, 9.913, 7.993], [-0.001, 4.238, 7.993], [-2.007, 8.468, 8.092], [2.006, 8.466, 8.093], [-0.001, 11.36, 9.942], [-0.001, 5.685, 9.942], [2.006, 7.131, 10.245], [-2.008, 7.132, 10.243], [-0.005, 3.882, 11.598], [-0.004, 9.558, 11.598], [2.002, 8.316, 12.404], [-2.012, 8.317, 12.401], [-0.006, 6.795, 13.429], [-0.002, 1.119, 13.429], [-0.003, 9.923, 13.932], [-0.0, 4.248, 13.932], [-2.01, 6.11, 14.945], [2.003, 6.115, 14.942], [2.004, 3.511, 15.331], [-2.008, 3.505, 15.324], [-0.0, 2.054, 16.075], [-0.006, 7.73, 16.073], [0.002, 10.597, 16.827], [-0.013, 4.923, 16.826], [-2.014, 6.363, 17.623], [2.002, 6.346, 17.613], [-2.011, 3.227, 17.952], [2.0, 3.249, 17.965], [-0.014, 1.363, 19.109], [0.002, 7.048, 19.092], [0.009, 9.62, 19.428], [-0.02, 3.937, 19.43], [-2.009, 5.389, 20.257], [1.993, 5.356, 20.247], [1.981, 8.242, 21.005], [-2.001, 8.223, 20.917], [-0.045, 1.112, 21.727], [0.016, 6.745, 21.706]]}, "structure_relaxed_in_r2scan": {"lattice_angstrom": [[4.013, 5.676, 0.0], [-4.013, 5.676, 0.0], [-0.346, 0.462, 38.477]], "species": ["Rh", "Rh", "Rh", "Rh", "Sb", "Sb", "Ge", "Ge", "Rh", "Rh", "Ge", "Rh", "Ge", "Rh", "Rh", "Ge", "Ge", "Ge", "Ge", "Ge", "Ge", "Ge", "Ge", "Ge", "Ge", "Ge", "Ge", "Ge", "Ge", "Ge", "Ge", "Ge", "Ge", "Ge", "Ge", "Ge", "Ge", "Ge", "Ge", "Ge", "Ge", "Ge", "Ge", "Ge", "Ge", "Ge", "Ge", "Ge", "Ge", "Ge", "Ge", "Ge", "Ge", "Ge", "Ge", "Ge", "Ge", "Ge", "Ge", "Ge", "Ge", "Rh", "Rh", "Sb", "Sb", "Rh", "Rh", "Rh", "Rh", "Sb", "Sb", "Rh", "Rh", "Rh", "Rh", "Sb", "Sb", "Rh", "Rh", "Rh", "Rh", "Sb", "Sb", "Rh", "Rh", "Rh", "Rh", "Sb", "Sb"], "cartesian_positions_angstrom": [[0.353, 3.714, -16.364], [0.309, 9.486, -16.407], [2.313, 5.512, -15.268], [-1.654, 5.865, -15.278], [2.366, 2.889, -14.905], [2.321, 8.908, -14.886], [1.818, 6.502, -13.155], [-2.679, 5.64, -13.134], [2.476, 4.207, -12.546], [-0.321, 5.488, -12.301], [-0.198, 7.937, -12.172], [2.005, 8.891, -12.162], [0.478, 3.183, -11.84], [3.726, 6.628, -11.624], [-1.801, 7.428, -10.454], [-2.58, 5.119, -10.58], [2.818, 4.87, -10.136], [2.049, 7.497, -10.053], [0.086, 5.948, -9.895], [-1.981, 8.281, -8.156], [0.142, 4.279, -8.027], [-0.061, 9.808, -7.958], [2.1, 8.619, -7.916], [-2.007, 7.095, -6.02], [2.007, 7.095, -6.02], [-4.013, 5.676, -6.02], [0.0, 5.676, -6.02], [0.0, 9.932, -4.013], [0.0, 4.257, -4.013], [-2.007, 8.514, -4.013], [-2.007, 2.838, -4.013], [-2.007, 7.095, -2.007], [2.007, 7.095, -2.007], [-4.013, 5.676, -2.007], [0.0, 5.676, -2.007], [0.0, 9.932, 0.0], [0.0, 4.257, 0.0], [-2.007, 8.514, 0.0], [-2.007, 2.838, 0.0], [-2.007, 7.095, 2.007], [2.007, 7.095, 2.007], [-4.013, 5.676, 2.007], [0.0, 5.676, 2.007], [0.0, 9.932, 4.013], [0.0, 4.257, 4.013], [-2.007, 8.514, 4.013], [-2.007, 2.838, 4.013], [-2.007, 7.095, 6.02], [2.007, 7.095, 6.02], [-4.013, 5.676, 6.02], [0.0, 5.676, 6.02], [-0.001, 9.9, 7.968], [-0.002, 4.225, 7.968], [-2.008, 8.475, 8.076], [2.006, 8.473, 8.076], [-0.003, 11.38, 9.918], [-0.002, 5.705, 9.919], [2.004, 7.156, 10.23], [-2.01, 7.156, 10.23], [-0.002, 3.894, 11.589], [-0.005, 9.57, 11.59], [2.002, 8.367, 12.402], [-2.011, 8.362, 12.412], [-0.001, 6.834, 13.442], [-0.008, 1.159, 13.446], [0.0, 9.964, 13.935], [-0.01, 4.288, 13.934], [-2.01, 6.062, 14.954], [2.001, 6.062, 14.966], [2.0, 3.499, 15.291], [-2.011, 3.5, 15.312], [-0.004, 2.034, 16.043], [-0.006, 7.712, 16.038], [-0.011, 10.58, 16.855], [-0.002, 4.908, 16.857], [-2.019, 6.366, 17.594], [2.004, 6.38, 17.606], [-2.008, 3.243, 17.961], [1.996, 3.224, 17.932], [0.004, 1.353, 19.134], [-0.02, 7.05, 19.09], [-0.012, 9.596, 19.427], [0.002, 3.901, 19.44], [-2.002, 5.364, 20.223], [1.989, 5.386, 20.21], [1.975, 8.266, 21.103], [-1.986, 8.238, 20.959], [-0.042, 1.128, 21.755], [0.037, 6.717, 21.682]]}}], "notes_on_the_results": {"notes": ["at hole barriers under 0.02 eV the Fermi level is inside r²SCAN's own valence band, whose holes may hold the barrier up", "in all of its cells the two crystals have mixed, so the interface isn't abrupt: the barrier there is that of the mixed layer found, and not of the contact's own crystal and face, and the interface energy includes the heat of that reaction, as far as this thin cell and short search let it go", "the search could add or remove atoms at the chemical potentials given, as if from a reservoir, and the interface energy includes what that gained; had the two crystals been their only source, with pure elements left over, the same cells would give 0.24 J/m², or less if those elements reacted in turn"]}, "run_times": ["structure search with the learned potential PET-MAD, 3 runs (89 to 170 atoms): 387 to 650 s each on 16 vCPUs (AMD EPYC, Intel Xeon).", "r²SCAN relaxation in our DFT code, 3 runs (89 to 170 atoms): 59 to 243 s each on 16 vCPUs (AMD EPYC).", "r²SCAN single point in our DFT code (170 atoms): 912 s on 60 vCPUs (Intel Xeon).", "r²SCAN single point in our DFT code, 2 runs (89 to 95 atoms): 103 to 480 s each on 16 vCPUs (AMD EPYC, Intel Xeon)."]}